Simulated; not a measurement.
{"formula": "VSbO4", "space_group": "P2_1/c", "property": "band gap", "method": {"name": "HSE06, without phonons or spin–orbit coupling, but for the values that name the coupling", "program": "dft", "known_error": "In our tests on seven magnetic oxides of Ti or V, HSE06's gap was 0.9 to 2.2 eV wider than the measured one."}, "notes": ["Whether the gap is direct is judged in the zone of the magnetic cell, which is twice as large as the crystal's primitive cell and folds its bands.", "Excitations within a partly filled d shell can absorb light far below this gap.", "That is with the moments along c, and is only an estimate, since a magnet's band edges may be other states in the two methods.", "The remaining notes are on the crystal's structure and ground state.", "r²SCAN can choose the wrong magnetic order, or give one to a crystal that really has none."], "values": {"band_gap_eV": 2.56, "gap_type": "indirect", "least_direct_gap_eV": 2.78, "band_gap_with_spin_orbit_eV": 2.56}, "structure": {"cell": {"a": 5.547, "b": 4.618, "c": 5.573, "beta": 112.17}, "sites": [["V", "2a", 0, 0, 0], ["Sb", "2d", 0.5, 0, 0.5], ["O", "4e", 0.1576, 0.194, 0.3535], ["O", "4e", 0.3493, 0.6999, 0.6586]], "relaxed_in": "r²SCAN", "starting_structure": "a calculated one from the Alexandria database"}, "ground_state": {"method": "r²SCAN", "program": "dft", "energy_above_hull_meV_per_atom": 0, "band_gap_eV": 0.65, "band_gap_with_spin_orbit_eV": 0.65, "magnetic_order": "antiferromagnetic"}, "notes_on_the_results": {"notes": ["Spin–orbit coupling doesn't change the gap in r²SCAN on this structure, and so is taken not to change HSE06's."]}, "run_times": {"this_property": ["HSE06 single point with band energies (24 atoms, 32 k-points, bands at 6 k-points, spin-polarised): 47 s on 16 vCPUs (AMD EPYC)."]}}